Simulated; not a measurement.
{"formula": "YScRuPt", "space_group": "P4mm", "property": "orbital make-up of the electronic states", "method": {"name": "r²SCAN, with Löwdin's projections of the states", "program": "our DFT code", "known_error": "In our tests on 61 crystals, our DFT code and VASP agreed within 0.05 eV on a centre and 1 point on a share nine times in ten, but another choice of orbitals often changes a share by 10 to 60% of itself, and typically moves a centre by 0.1 eV, or by 0.3 for an early metal's d and 0.7 for a metal's p."}, "notes": ["Our DFT code projects the states on free atoms' orbitals, made orthogonal by Löwdin's method, and our own script averages over energy, so counts and shares are approximate.", "A shell's centre is the mean energy of the middle 80% of its filled states, over all its element's atoms, and its marks are the means around their 10% and 90% points. Its count includes its share of the bonds, so a formally empty shell has one too.", "Energies are from the Fermi level, and states are counted down to −12 eV, or −17 for Y 4d and Sc 3d. A shell may have gaps between its marks, so its centre is a mean and needn't be a level. Weight in a distant band can pull a mark far out, and the centre too.", "Densities of states are of both spins, and are converged to about 5%, except beside narrow peaks and in dips. Those at the Fermi level are averaged over about 0.1 eV, so beside a steep edge they take in its tail.", "The rest of the states lies in shells that aren't named, such as most elements' outer s, or in no orbital, as between the atoms. Most metals' empty p shells aren't projected on, so their neighbours' counts and shares take in part of that weight.", "The d shells of Y and Sc are wide enough to take in part of the neighbours' states, so their weight in the filled states and at the Fermi level can be too high.", "These states are calculated without spin–orbit coupling, which would split Pt 5d."], "values": {"filled_shells": {"Y 4d": {"electrons_per_atom": 2.1, "centre_eV": -2.53, "lower_mark_eV": -4.6, "upper_mark_eV": -0.7}, "Sc 3d": {"electrons_per_atom": 1.7, "centre_eV": -2.46, "lower_mark_eV": -4.5, "upper_mark_eV": -0.7}, "Ru 4d": {"electrons_per_atom": 7.5, "centre_eV": -1.93, "lower_mark_eV": -3.3, "upper_mark_eV": -1.1}, "Pt 5d": {"electrons_per_atom": 9.0, "centre_eV": -3.63, "lower_mark_eV": -4.5, "upper_mark_eV": -2.0}}, "states_at_the_fermi_level_per_eV_per_atom": 0.25, "mean_states_per_eV_per_atom_in_ranges_from_the_fermi_level": {"−1.5 to 0 eV": 0.73, "−0.3 to 0 eV": 0.18, "0 to 0.3 eV": 0.31, "0 to 1.5 eV": 0.6}, "shares_at_the_fermi_level_percent": {"Sc 3d": 24, "Y 4d": 21, "Ru 4d": 17, "Pt 5d": 9, "the rest": 30}, "states_at_the_fermi_level_per_eV_per_atom_of_its_element": {"Y 4d": 0.2, "Sc 3d": 0.23, "Ru 4d": 0.17, "Pt 5d": 0.09}}, "structure": {"cell": {"a": 3.359, "c": 6.578}, "sites": [["Y", "1a", 0, 0, 0], ["Sc", "1a", 0, 0, 0.4855], ["Ru", "1b", 0.5, 0.5, 0.2629], ["Pt", "1b", 0.5, 0.5, 0.7265]], "relaxed_in": "r²SCAN", "starting_structure": "a calculated one from the Alexandria database"}, "ground_state": {"method": "r²SCAN", "program": "our DFT code", "energy_above_hull_meV_per_atom": 43, "magnetic_order": "none"}, "notes_on_the_results": {"notes": ["Within 1.5 eV of the Fermi level the density of states, per eV and atom and averaged over about 0.1 eV, is highest (1.51) at the lower end of that range. Within 1.5 eV of the Fermi level it is lowest (0.16) at −0.20 eV."]}, "run_times": {"this_property": ["Our DFT code, r²SCAN single point with density of states (4 atoms, 726 k-points, 4,000-point k-mesh for the density of states): 47 s on 4 vCPUs (Intel Xeon)."]}}